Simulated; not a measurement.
{"formula": "Rb2Li2SiO4", "space_group": "P-1", "property": "point defect", "of": {"defect": "F on O's site", "site": ["O", "2i", 0.2298, 0.2057, 0.9023]}, "method": {"name": "HSE06 supercell at one k-point, with the atoms held where r²SCAN left them after a search in PBEsol, and corrected for its size", "program": "VASP 6.6.1, with our DFT code for the band gap and the permittivities, and pydefect 0.10.1 for the correction"}, "notes": ["Only the nearest neighbours are listed, so longer bonds may be left out.", "The remaining notes are on the crystal's structure and ground state.", "The gap in r²SCAN is typically 20 to 30% too narrow, by our tests."], "caution": "Some of these results are doubtful; see the notes after them.", "structure": {"cell": {"a": 5.458, "b": 5.634, "c": 8.672, "alpha": 83.65, "beta": 74.92, "gamma": 85.94}, "sites": [["Rb", "2i", 0.025, 0.1521, 0.2651], ["Rb", "2i", 0.2911, 0.7256, 0.0205], ["Li", "2i", 0.1971, 0.593, 0.4197], ["Li", "2i", 0.4287, 0.1857, 0.4387], ["Si", "2i", 0.3535, 0.3137, 0.72], ["O", "2i", 0.1398, 0.3581, 0.6128], ["O", "2i", 0.2298, 0.2057, 0.9023], ["O", "2i", 0.4196, 0.8663, 0.3807], ["O", "2i", 0.4994, 0.5598, 0.7191]], "relaxed_in": "r²SCAN", "starting_structure": "a calculated one from the Materials Project"}, "values": {"host_band_gap_eV": 5.73, "stable_charges": null, "transition_levels": [{"charges": "+1/-1", "above_valence_band_eV": null, "below_conduction_band_eV": null}]}, "ground_state": {"method": "r²SCAN", "program": "our DFT code", "energy_above_hull_meV_per_atom": 0, "magnetic_order": "none"}, "notes_on_the_results": {"notes": ["Charges from +1 to −1 were calculated, in a supercell of 72 atoms whose images lie 10.3 Å apart. There, at one mean-value k-point, away from Γ, VASP relaxed 13 defect structures with PBEsol, and then, with r²SCAN, the best at each charge that the defect held. A relaxation stops, often at its first step in the second functional, once it is predicted to gain under 4 meV more in the first or 8 meV in the second, and that gain is counted. One that runs out of steps may have up to 50 meV left. The size correction (after Kumagai and Oba) uses a static permittivity of 7.0 to 9.9 by axis. Of three sites it is on the one that is lowest at a charge of +1, by 0.47 and 0.50 eV in PBEsol. Its other charges were started only there, and on another site its levels may differ. Of the four sites that O has, only three were calculated.", "VASP then ran HSE06 on three of the defect's structures and on the perfect cell, with the atoms held. Those are the states that were stable in r²SCAN or might become so, and the hybrid hasn't tested any other charge. The valence-band top is the perfect cell's highest level, moved by r²SCAN's step from its k-point to the true top, and the gap of 5.7 eV is HSE06's by our DFT code.", "As the Fermi level rises through the gap, the defect's charge seems to go from +1 to −1. (+1/−1) isn't settled: at a charge of 0, the study in r²SCAN, with self-interaction taken out, traps its electron, and the hybrid binds it less than that study does, and by under 0.6 eV if at all, on a structure from that study. Whatever that state's energy, the charges +1 and −1 cross 4.72 eV above the valence-band top and 1.01 eV below the conduction-band bottom, so the donor level is at least that deep. The charge of −1 may not be stable at all, since the state at a charge of 0 may lie lower.", "Counting from the valence-band top, the study from r²SCAN's energies, in the same gap, has (+1/0) at 3.95 eV; (0/−1) unsettled at 5.44 eV. That study's energy at a charge of 0 isn't plain r²SCAN's, whose self-interaction tends to spread a carrier. The trapped electron's energy is taken from its orbital, as calculated in the same structure without that carrier. Not all of that study's levels are settled.", "At a charge of +1, it has 1 Si at 1.69 Å, where O had 1 Si at 1.62 Å. At a charge of −1, it has 5 Rb at 2.44 to 2.85 Å, where O had 1 Si at 1.62 Å and 2 Rb at 2.76 to 2.81 Å (of which 1 Si is now 3.16 Å away), and lies 1.6 Å off the site, and one Rb atom has moved 0.7 Å away from the defect's site.", "With self-interaction taken out, the study in r²SCAN traps an electron 1.78 eV from the conduction-band bottom, at a charge of 0. Methods can differ by half an eV or more on such a carrier, even on one structure.", "These further numbers aren't settled. A state at a charge of 0 isn't counted, since a carrier is bound less than in r²SCAN with its self-interaction taken out. If it is counted, then by HSE06's own states, at +1, 0 and −1, the metastable (+1/0) lies 0.57 eV below the conduction-band bottom.", "HSE06 often makes so wide a gap too narrow, by a few tenths of an eV or, in the widest, by over 2 eV, so levels may lie further from one edge or both than is given, and one just inside the true gap may be missed."], "on_the_method": {"known_error": "Twenty donors' levels were 0.13 eV from measured ones on average, but the eight deeper than 0.1 eV were 0.3 off and the worst 1.2."}}, "run_times": {"this_property": ["Our DFT code, r²SCAN single point (18 atoms, 36 k-points): 9 s on 4 vCPUs (Intel Xeon).", "Our DFT code, HSE06 single point with band energies (18 atoms, 24 k-points, bands at 1 k-point): 49 s on 16 vCPUs (AMD EPYC).", "Our DFT code, r²SCAN single point with band energies (18 atoms, 84 k-points, bands at 4 k-points): 8 s on 16 vCPUs (Intel Xeon).", "Our DFT code, r²SCAN DFPT Γ-point phonons, permittivity and Born charges with their ground state (18 atoms, 36 k-points, further k-points of its own for the field's response): 1.7 min on 4 vCPUs (Intel Xeon 6975P-C).", "pydefect, finite-size charge corrections, 19 runs: 2 to 5 s each on 4 vCPUs, summing to 51 s.", "Its runs, timed or not, include those on the perfect crystal, and the semilocal search for the defect's structures."]}}